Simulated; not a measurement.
{"formula": "Sc2NbRh5B2", "space_group": "P4/mbm", "property": "orbital make-up of the electronic states", "method": {"name": "r²SCAN, with Löwdin's projections of the states", "program": "our DFT code", "known_error": "In our tests on 61 crystals, our DFT code and VASP agreed within 0.05 eV on a centre and 1 point on a share nine times in ten, but another choice of orbitals often changes a share by 10 to 60% of itself, and typically moves a centre by 0.1 eV, or by 0.3 for an early metal's d and 0.7 for a metal's p."}, "notes": ["Our DFT code projects the states on free atoms' orbitals, made orthogonal by Löwdin's method, and our own script averages over energy, so counts and shares are approximate.", "A shell's centre is the mean energy of the middle 80% of its filled states, over all its element's atoms, and its marks are the means around their 10% and 90% points. Its count includes its share of the bonds, so a formally empty shell has one too.", "Energies are from the Fermi level, and states are counted down to −12 eV, or −17 for Sc 3d, Nb 4d and B 2p. A shell may have gaps between its marks, so its centre is a mean and needn't be a level. Weight in a distant band can pull a mark far out, and the centre too.", "Densities of states are of both spins, and are converged to about 5%, except beside narrow peaks and in dips. Those at the Fermi level are averaged over about 0.1 eV, so beside a steep edge they take in its tail.", "The rest of the states lies in shells that aren't named, such as most elements' outer s, or in no orbital, as between the atoms. Most metals' empty p shells aren't projected on, so their neighbours' counts and shares take in part of that weight.", "The d shell of Sc is wide enough to take in part of the neighbours' states, so its weight in the filled states and at the Fermi level can be too high."], "values": {"filled_shells": {"Sc 3d": {"electrons_per_atom": 1.7, "centre_eV": -3.05, "lower_mark_eV": -5.9, "upper_mark_eV": -0.9}, "Nb 4d": {"electrons_per_atom": 4.0, "centre_eV": -3.52, "lower_mark_eV": -5.5, "upper_mark_eV": -1.1}, "Rh 4d": {"electrons_per_atom": 8.2, "centre_eV": -3.6, "lower_mark_eV": -5.8, "upper_mark_eV": -1.7}, "B 2p": {"electrons_per_atom": 2.5, "centre_eV": -4.63, "lower_mark_eV": -6.5, "upper_mark_eV": -1.4}}, "states_at_the_fermi_level_per_eV_per_atom": 0.35, "mean_states_per_eV_per_atom_in_ranges_from_the_fermi_level": {"−1.5 to 0 eV": 0.36, "−0.3 to 0 eV": 0.25, "0 to 0.3 eV": 0.52, "0 to 1.5 eV": 0.88}, "shares_at_the_fermi_level_percent": {"Rh 4d": 48, "Nb 4d": 18, "Sc 3d": 13, "B 2p": 9, "the rest": 12}, "states_at_the_fermi_level_per_eV_per_atom_of_its_element": {"Sc 3d": 0.23, "Nb 4d": 0.63, "Rh 4d": 0.34, "B 2p": 0.16}}, "structure": {"cell": {"a": 9.239, "c": 3.215}, "sites": [["Sc", "4g", 0.1737, 0.6737, 0], ["Nb", "2a", 0, 0, 0], ["Rh", "2c", 0, 0.5, 0.5], ["Rh", "8j", 0.0717, 0.2184, 0.5], ["B", "4g", 0.3793, 0.8793, 0]], "relaxed_in": "r²SCAN", "starting_structure": "a calculated one from the Alexandria database"}, "ground_state": {"method": "r²SCAN", "program": "our DFT code", "energy_above_hull_meV_per_atom": 39, "magnetic_order": "none"}, "notes_on_the_results": {"notes": ["Within 1.5 eV of the Fermi level the density of states, per eV and atom and averaged over about 0.1 eV, is highest (1.25) at +1.15 eV. Within 1.5 eV of the Fermi level it is lowest (0.22) at −0.25 eV."]}, "run_times": {"this_property": ["Our DFT code, r²SCAN single point with density of states (20 atoms, 176 k-points, 980-point k-mesh for the density of states): 75 s on 16 vCPUs (Intel Xeon)."]}}